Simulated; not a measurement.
{"formula": "Tb2BiO2", "space_group": "I4/mmm", "property": "vacancy", "of": {"defect": "Bi vacancy", "charge": 0}, "method": {"name": "r²SCAN supercell, relaxed in a fixed cell", "program": "our DFT code", "known_error": "In 25 pure metals the vacancy's energy was 0.3 eV from the measured one on average and up to 1.1 eV off; no alloy or metallic compound was checked, and of magnetic compounds only two oxides, whose O vacancies were 0.3 and 0.9 eV too high."}, "notes": ["It is in a supercell of 60 atoms that repeats every 11.0 Å.", "Its cell was run without spin, so no moment was looked for.", "The 4f electrons of Tb are held in the core, so their moments are left out, and their number can't change beside a vacancy.", "In the compound the chemical potential of Bi is at most its element's, and wherever it is lower, the vacancy costs less by as much.", "The values leave out spin–orbit coupling.", "The remaining notes are on the crystal's structure and ground state.", "Tb is calculated as trivalent, with its 4f electrons held in the core, so their moment and levels are left out. Its PAW file is pslibrary's, regenerated with an added f projector that was set by agreement with VASP.", "The ground state's values with spin–orbit coupling are our DFT code's without it, plus the changes that VASP finds in r²SCAN, since our DFT code can't add it with our PAW files that hold 4f electrons in the core."], "caution": "Some of these results are doubtful; see the notes after them.", "values": {"formation_energy_with_its_atom_put_in_its_element_eV": 1.14, "the_same_with_no_atom_moved_eV": 1.65, "element_as": "rhombohedral Bi (space group R-3m)", "change_of_net_moment_without_4f_moments_muB": null}, "structure": {"cell": {"a": 3.879, "c": 13.531}, "sites": [["Tb", "4e", 0, 0, 0.3324], ["Bi", "2a", 0, 0, 0], ["O", "4d", 0, 0.5, 0.25]], "relaxed_in": "r²SCAN", "starting_structure": "a calculated one from the Materials Project"}, "ground_state": {"method": "r²SCAN", "program": "our DFT code", "energy_above_hull_meV_per_atom": 0, "magnetic_order_without_4f_moments": "none"}, "notes_on_the_results": {"notes": ["The energy with no atom moved is rough, since it adds the gain by relaxing as found on the relaxation's coarser k-points.", "Relaxing moves the nearest atoms: 8 Tb by 0.02 Å outwards on average; 4 Bi by 0.09 Å inwards; 8 O by 0.10 Å inwards.", "The final run's finer k-points lowered the vacancy's energy by 0.30 eV, which is included. One Bi lies 7.3 Å away, about as far as the supercell reaches, yet its bond to one Bi, which is 7.3 Å from the defect, goes from 3.88 to 3.69 Å. So the distortion may be that of the defect and its copies together, and a lone one's may differ. A learned potential (PET-OMat) gave DFT its first guess. It finds the crystal itself ready to distort, which may be its own error, so it didn't look for other minima, and one may be lower."]}, "run_times": {"this_property": ["The learned potential PET-OMat, relaxations of a supercell with a vacancy (59 atoms, 1 defect position): 31 s on 16 vCPUs (AMD EPYC).", "Our DFT code, r²SCAN relaxation in a fixed cell, 2 runs (16 k-points): 30 s (59 atoms, 6 steps) and 38 s (60 atoms, 5 steps) on 16 vCPUs (AMD EPYC).", "Our DFT code, r²SCAN single point, 3 runs: from 23 s (59 atoms, 16 k-points) to 68 s (59 atoms, 144 k-points) on 16 vCPUs (AMD EPYC), summing to 2.1 min.", "Our DFT code, r²SCAN single point (5 atoms, 192 k-points): 6 s on 4 vCPUs (AMD EPYC).", "Together these used 61 vCPU-minutes.", "Its runs, timed or not, include those on the perfect crystal, but not any shared ones behind its element's energy."]}}